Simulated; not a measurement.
{"series": "Cl on the dangling bonds in a stack of Si₃N₄ on the polar faces of Al₀.₂₅Ga₀.₇₅N", "what_changes": "the site", "about": "These values are gathered from the members' own records, and the series may have further members that aren't given here. A pair of members is compared in the methods that have both. The methods disagree on it if two put it in opposite orders, each by more than any stated margin, and it's otherwise too close to tell if one is within that margin. Signs are counted likewise. A percentage is null where the mean size is within the margin. Agreement between methods doesn't show that they're right.", "quantities": [{"quantity": "the binding energy against the free atoms or radicals, in eV, with the Fermi level at mid-gap in Al₀.₂₅Ga₀.₇₅N", "methods_and_checks": ["Plane-wave PAW DFT, with waves that fade out about a cutoff of 510 eV and end at 561, the one k-point (¼, ¼, ¼) and 0.01 eV of Gaussian smearing. The meta-GGA r²SCAN and the screened hybrid HSE06 each relaxed all the atoms, at a fixed lattice. The learned potential PET-MAD proposed the forms. Each defect is in its lowest held charge, and a group such as OH is whole unless a note says otherwise. A layer's band edges are calculated apart, in the same functional on a k-mesh, and lined up by the potential at its inner atoms. They are the bulk material's, and lack a thin layer's confinement, though a monolayer's are those of the lone sheet. A crystal's have r²SCAN's shift from spin–orbit coupling, which nothing else has, and a glass's lie in the tails of its bands. Against 10 measured activation energies of H₂'s reaction with dangling bonds and of the H's loss, with zero-point terms, HSE06 was 0.35 eV off on average (16% of their size). That missed our marks, but beat predicting no change between like cases. The others' mean misses were: HISS 0.36 eV (17%), r²SCAN 0.39 eV (18%). At the Si and Ge of a channel, its barriers counted from H₂ in the gas were on average 0.33 eV too low (21%), and its energies to free an H atom 0.48 eV too high (18%). Some of the measured barriers count from H₂ dissolved in the oxide, which could move that first error by 0.1 eV (6%) either way. Those are all in Si, SiGe, SiC or SiO₂, and no other material's, passivant's or step's energy was checked. r²SCAN's anharmonic X–H stretches were on average 2.6% from 12 measured ones, some of them on free surfaces. That failed our check, as it did no better between like cases than predicting no change. Against 10 measured levels of dangling bonds at Si and SiC under SiO₂, HSE06 was 0.58 eV off on average (28% of the gap). That failed our check, as it did no better between like cases than predicting no change. On Si its +1/0 levels were on average 0.31 eV too low (28%), and its 0/−1 levels 0.13 eV too high (12%). On SiC those of a C adatom over a second-layer C, which may not be the measured centre, were 2.01 eV too high (62%). On the hollow site, which was tried afterwards, its +1/0 level was 0.43 eV too low (13%), and its 0/−1 level 0.92 eV too high (28%). Against 46 measured levels of main-group defects in bulk crystals, placed in the middle of such stacks' channels, HSE06 gave a value for 43, and was 0.13 eV off on average (7% of the gap). That missed our marks, but beat predicting no change between like cases. Against 24 measured levels of transition metals placed likewise, HSE06 was 0.18 eV off on average (13% of the gap). That passed our check. Against 9 measured levels in insulators, which are less surely assigned, HSE06 gave a value for 7, and was 0.54 eV off on average (8% of the insulator's calculated gap), mostly too low. That missed our marks, but beat predicting no change between like cases. Against 36 measured valence offsets at insulators, HSE06 was 0.73 eV off on average (36% of their size), mostly too low. That missed our marks, but beat predicting no change between like cases. HSE06's isotropic hyperfine couplings were a median of 22% from 9 measured ones. That missed our marks, but beat predicting no change between like cases. For Si₃N₄ on the polar faces of Al₀.₂₅Ga₀.₇₅N, the HSE06 barrier for holes from Al₀.₂₅Ga₀.₇₅N into amorphous Si₃N₄, at its (0001) face, is 0.83 eV (19% of the latter layer's calculated gap) under one laboratory's measurement. For Si₃N₄ on the polar faces of Al₀.₂₅Ga₀.₇₅N, the HSE06 barrier for electrons from Al₀.₂₅Ga₀.₇₅N into amorphous Si₃N₄, at its (0001) face, is 0.70 eV (94%) over one laboratory's measurement. At the nitride's K centre (a dangling bond on Si with three N behind it), HSE06 had the neutral's spin on that Si, as measured, at 6 of 6 sites, and the measured negative U at 2 of 6 sites (with no value at 1). The mean of its two levels was 1.22 eV too low (27% of the gap). This is no independent check. "], "members": [{"member": "a dangling bond on Al, backed by three N, at H159, 0.7 Å into the Al₀.₂₅Ga₀.₇₅N from interface 1, the metal face, (0001), of Al₀.₂₅Ga₀.₇₅N under Si₃N₄", "note": "At mid-gap HSE06 has the charge +1 when bare, and 0 with the passivant. The stack was built round an H atom at this site, so a larger passivant may have less room than one that was there as the insulator grew.", "HSE06": 2.15, "HISS": 2.31, "r²SCAN": 2.52}, {"member": "a dangling bond on Ga, backed by three N, at H160, 0.6 Å into the Al₀.₂₅Ga₀.₇₅N from interface 1, the metal face, (0001), of Al₀.₂₅Ga₀.₇₅N under Si₃N₄", "note": "At mid-gap HSE06 has the charge +1 when bare, and 0 with the passivant. The stack was built round an H atom at this site, so a larger passivant may have less room than one that was there as the insulator grew. In HSE06 the passivant isn't only a cap, as it also bonds to other atoms: in charge +1 and 0, Si201. Such a charge's energies aren't those of one bond. Bare: In HSE06's charge −1 every held start rebonded, so that the defect left the site at which it was made, or spread into the glass. A level to a charge that stayed includes that rearrangement, which needn't be undone when the carrier returns. ", "HSE06": 2.43, "HISS": 2.54, "r²SCAN": 2.84}, {"member": "a dangling bond on N, backed by three Ga, at H174, 1.0 Å into the Al₀.₂₅Ga₀.₇₅N from interface 2, the N face, (000-1), of Al₀.₂₅Ga₀.₇₅N under Si₃N₄", "note": "At mid-gap HSE06 has the charge −1 when bare, and 0 with the passivant. The stack was built round an H atom at this site, so a larger passivant may have less room than one that was there as the insulator grew. In HSE06 the passivant isn't only a cap, as it also bonds to other atoms: in charge +2, N173; in charge +1 and 0, Si230. Such a charge's energies aren't those of one bond. In HSE06's charge −1 the passivant has left the defect's own atoms, and bonds to Si230. In HSE06's charge −2 the passivant has left the defect's own atoms, and bonds to Si230. With the passivant: In HSE06's charge −1 and −2 every held start rebonded, so that the defect left the site at which it was made, or spread into the glass. A level to a charge that stayed includes that rearrangement, which needn't be undone when the carrier returns.", "HSE06": 0.08, "HISS": -0.03}, {"member": "a dangling bond on N, backed by two Al and one Ga, at H162, 1.0 Å into the Al₀.₂₅Ga₀.₇₅N from interface 2, the N face, (000-1), of Al₀.₂₅Ga₀.₇₅N under Si₃N₄", "note": "At mid-gap HSE06 has the charge −1 when bare, and 0 with the passivant. The stack was built round an H atom at this site, so a larger passivant may have less room than one that was there as the insulator grew. In HSE06's charge −1 the passivant has left the defect's own atoms, and bonds to Al22. In HSE06's charge −2 the passivant has left the defect's own atoms, and bonds to Si216. With the passivant: In HSE06's charge −1 and −2 every held start rebonded, so that the defect left the site at which it was made, or spread into the glass. A level to a charge that stayed includes that rearrangement, which needn't be undone when the carrier returns.", "HSE06": 1.66, "HISS": 1.64, "r²SCAN": 1.66}, {"member": "a dangling bond on N, backed by two Ga and one Al, at H163, 1.1 Å into the Al₀.₂₅Ga₀.₇₅N from interface 2, the N face, (000-1), of Al₀.₂₅Ga₀.₇₅N under Si₃N₄", "note": "At mid-gap HSE06 has the charge −1 when bare, and 0 with the passivant. The stack was built round an H atom at this site, so a larger passivant may have less room than one that was there as the insulator grew. In HSE06's charge −1 the passivant has left the defect's own atoms, and bonds to Al23. In HSE06's charge −2 the passivant has left the defect's own atoms, and bonds to Al23. With the passivant: In HSE06's charge −1 and −2 every held start rebonded, so that the defect left the site at which it was made, or spread into the glass. A level to a charge that stayed includes that rearrangement, which needn't be undone when the carrier returns. With the passivant: In HSE06's charge +2, +1 and 0 one of the stack's own H atoms has left its bond (N6–H164), which makes another defect. Its energy and levels include that reaction. ", "HSE06": 1.26, "HISS": 1.43, "r²SCAN": 1.18}, {"member": "a dangling bond on N, backed by two Si and one Al, at H154, 1.1 Å into the amorphous Si₃N₄ from interface 1, the metal face, (0001), of Al₀.₂₅Ga₀.₇₅N under Si₃N₄", "note": "At mid-gap HSE06 has the charge −1 when bare, and 0 with the passivant. The stack was built round an H atom at this site, so a larger passivant may have less room than one that was there as the insulator grew. In HSE06 the passivant isn't only a cap, as it also bonds to other atoms: in charge 0, Al144. Such a charge's energies aren't those of one bond. In HSE06's charge +4 the passivant has left the defect's own atoms, and bonds to Al144 and N272. In HSE06's charge +3 the passivant has left the defect's own atoms, and bonds to Al144 and N272. In HSE06's charge −1 the passivant has left the defect's own atoms, and bonds to Si203 and Si229. In HSE06's charge −2 the passivant has left the defect's own atoms, and bonds to Si203 and Si229. With the passivant: In HSE06's charge +4, +3, −1 and −2 every held start rebonded, so that the defect left the site at which it was made, or spread into the glass. A level to a charge that stayed includes that rearrangement, which needn't be undone when the carrier returns. With the passivant: In charge +2 the atoms ended in different forms in HSE06 and r²SCAN, so part of their difference is one of structure. With the passivant: In HSE06's charge +4 and +3 the defect's rebonding has left Si205 short of a bond, about 4 Å away and 5.6 Å into the amorphous Si₃N₄ from interface 1, the metal face, (0001), of Al₀.₂₅Ga₀.₇₅N under Si₃N₄. A carrier on such an atom counts as staying at the defect, but the place given doesn't follow it there. With the passivant: In HSE06's charge +4 and +2 one of the stack's own H atoms has left its bond (Ga137–H160), which makes another defect. Its energy and levels include that reaction. ", "HISS": -0.22, "r²SCAN": -0.15}, {"member": "a dangling bond on Si, backed by three N, at H166, 5.1 Å into the amorphous Si₃N₄ from interface 2, the N face, (000-1), of Al₀.₂₅Ga₀.₇₅N under Si₃N₄", "note": "The stack was built round an H atom at this site, so a larger passivant may have less room than one that was there as the insulator grew.", "HSE06": 3.6, "HISS": 3.75, "r²SCAN": 3.73}, {"member": "a dangling bond on Si, backed by three N, at H168, 1.0 Å into the amorphous Si₃N₄ from interface 2, the N face, (000-1), of Al₀.₂₅Ga₀.₇₅N under Si₃N₄", "note": "At mid-gap HSE06 has the charge +1 when bare, and 0 with the passivant. The stack was built round an H atom at this site, so a larger passivant may have less room than one that was there as the insulator grew.", "HSE06": 2.36, "HISS": 2.62, "r²SCAN": 2.75}]}, {"quantity": "the energy that passivation takes up, in eV, with atoms exchanged with their elements and the Fermi level at mid-gap in Al₀.₂₅Ga₀.₇₅N", "methods_and_checks": ["Plane-wave PAW DFT, with waves that fade out about a cutoff of 510 eV and end at 561, the one k-point (¼, ¼, ¼) and 0.01 eV of Gaussian smearing. The meta-GGA r²SCAN and the screened hybrid HSE06 each relaxed all the atoms, at a fixed lattice. The learned potential PET-MAD proposed the forms. Each defect is in its lowest held charge, and a group such as OH is whole unless a note says otherwise. A layer's band edges are calculated apart, in the same functional on a k-mesh, and lined up by the potential at its inner atoms. They are the bulk material's, and lack a thin layer's confinement, though a monolayer's are those of the lone sheet. A crystal's have r²SCAN's shift from spin–orbit coupling, which nothing else has, and a glass's lie in the tails of its bands. Against 10 measured activation energies of H₂'s reaction with dangling bonds and of the H's loss, with zero-point terms, HSE06 was 0.35 eV off on average (16% of their size). That missed our marks, but beat predicting no change between like cases. The others' mean misses were: HISS 0.36 eV (17%), r²SCAN 0.39 eV (18%). At the Si and Ge of a channel, its barriers counted from H₂ in the gas were on average 0.33 eV too low (21%), and its energies to free an H atom 0.48 eV too high (18%). Some of the measured barriers count from H₂ dissolved in the oxide, which could move that first error by 0.1 eV (6%) either way. Those are all in Si, SiGe, SiC or SiO₂, and no other material's, passivant's or step's energy was checked. r²SCAN's anharmonic X–H stretches were on average 2.6% from 12 measured ones, some of them on free surfaces. That failed our check, as it did no better between like cases than predicting no change. Against 10 measured levels of dangling bonds at Si and SiC under SiO₂, HSE06 was 0.58 eV off on average (28% of the gap). That failed our check, as it did no better between like cases than predicting no change. On Si its +1/0 levels were on average 0.31 eV too low (28%), and its 0/−1 levels 0.13 eV too high (12%). On SiC those of a C adatom over a second-layer C, which may not be the measured centre, were 2.01 eV too high (62%). On the hollow site, which was tried afterwards, its +1/0 level was 0.43 eV too low (13%), and its 0/−1 level 0.92 eV too high (28%). Against 46 measured levels of main-group defects in bulk crystals, placed in the middle of such stacks' channels, HSE06 gave a value for 43, and was 0.13 eV off on average (7% of the gap). That missed our marks, but beat predicting no change between like cases. Against 24 measured levels of transition metals placed likewise, HSE06 was 0.18 eV off on average (13% of the gap). That passed our check. Against 9 measured levels in insulators, which are less surely assigned, HSE06 gave a value for 7, and was 0.54 eV off on average (8% of the insulator's calculated gap), mostly too low. That missed our marks, but beat predicting no change between like cases. Against 36 measured valence offsets at insulators, HSE06 was 0.73 eV off on average (36% of their size), mostly too low. That missed our marks, but beat predicting no change between like cases. HSE06's isotropic hyperfine couplings were a median of 22% from 9 measured ones. That missed our marks, but beat predicting no change between like cases. For Si₃N₄ on the polar faces of Al₀.₂₅Ga₀.₇₅N, the HSE06 barrier for holes from Al₀.₂₅Ga₀.₇₅N into amorphous Si₃N₄, at its (0001) face, is 0.83 eV (19% of the latter layer's calculated gap) under one laboratory's measurement. For Si₃N₄ on the polar faces of Al₀.₂₅Ga₀.₇₅N, the HSE06 barrier for electrons from Al₀.₂₅Ga₀.₇₅N into amorphous Si₃N₄, at its (0001) face, is 0.70 eV (94%) over one laboratory's measurement. At the nitride's K centre (a dangling bond on Si with three N behind it), HSE06 had the neutral's spin on that Si, as measured, at 6 of 6 sites, and the measured negative U at 2 of 6 sites (with no value at 1). The mean of its two levels was 1.22 eV too low (27% of the gap). This is no independent check. "], "members": [{"member": "a dangling bond on Al, backed by three N, at H159, 0.7 Å into the Al₀.₂₅Ga₀.₇₅N from interface 1, the metal face, (0001), of Al₀.₂₅Ga₀.₇₅N under Si₃N₄", "note": "At mid-gap HSE06 has the charge +1 when bare, and 0 with the passivant. The stack was built round an H atom at this site, so a larger passivant may have less room than one that was there as the insulator grew.", "HSE06": -0.84, "HISS": -1.11, "r²SCAN": -1.23}, {"member": "a dangling bond on Ga, backed by three N, at H160, 0.6 Å into the Al₀.₂₅Ga₀.₇₅N from interface 1, the metal face, (0001), of Al₀.₂₅Ga₀.₇₅N under Si₃N₄", "note": "At mid-gap HSE06 has the charge +1 when bare, and 0 with the passivant. The stack was built round an H atom at this site, so a larger passivant may have less room than one that was there as the insulator grew. In HSE06 the passivant isn't only a cap, as it also bonds to other atoms: in charge +1 and 0, Si201. Such a charge's energies aren't those of one bond. Bare: In HSE06's charge −1 every held start rebonded, so that the defect left the site at which it was made, or spread into the glass. A level to a charge that stayed includes that rearrangement, which needn't be undone when the carrier returns. ", "HSE06": -1.13, "HISS": -1.33, "r²SCAN": -1.55}, {"member": "a dangling bond on N, backed by three Ga, at H174, 1.0 Å into the Al₀.₂₅Ga₀.₇₅N from interface 2, the N face, (000-1), of Al₀.₂₅Ga₀.₇₅N under Si₃N₄", "note": "At mid-gap HSE06 has the charge −1 when bare, and 0 with the passivant. The stack was built round an H atom at this site, so a larger passivant may have less room than one that was there as the insulator grew. In HSE06 the passivant isn't only a cap, as it also bonds to other atoms: in charge +2, N173; in charge +1 and 0, Si230. Such a charge's energies aren't those of one bond. In HSE06's charge −1 the passivant has left the defect's own atoms, and bonds to Si230. In HSE06's charge −2 the passivant has left the defect's own atoms, and bonds to Si230. With the passivant: In HSE06's charge −1 and −2 every held start rebonded, so that the defect left the site at which it was made, or spread into the glass. A level to a charge that stayed includes that rearrangement, which needn't be undone when the carrier returns.", "HSE06": 1.22, "HISS": 1.23, "r²SCAN": 1.15}, {"member": "a dangling bond on N, backed by two Al and one Ga, at H162, 1.0 Å into the Al₀.₂₅Ga₀.₇₅N from interface 2, the N face, (000-1), of Al₀.₂₅Ga₀.₇₅N under Si₃N₄", "note": "At mid-gap HSE06 has the charge −1 when bare, and 0 with the passivant. The stack was built round an H atom at this site, so a larger passivant may have less room than one that was there as the insulator grew. In HSE06's charge −1 the passivant has left the defect's own atoms, and bonds to Al22. In HSE06's charge −2 the passivant has left the defect's own atoms, and bonds to Si216. With the passivant: In HSE06's charge −1 and −2 every held start rebonded, so that the defect left the site at which it was made, or spread into the glass. A level to a charge that stayed includes that rearrangement, which needn't be undone when the carrier returns.", "HSE06": -0.35, "HISS": -0.44, "r²SCAN": -0.36}, {"member": "a dangling bond on N, backed by two Ga and one Al, at H163, 1.1 Å into the Al₀.₂₅Ga₀.₇₅N from interface 2, the N face, (000-1), of Al₀.₂₅Ga₀.₇₅N under Si₃N₄", "note": "At mid-gap HSE06 has the charge −1 when bare, and 0 with the passivant. The stack was built round an H atom at this site, so a larger passivant may have less room than one that was there as the insulator grew. In HSE06's charge −1 the passivant has left the defect's own atoms, and bonds to Al23. In HSE06's charge −2 the passivant has left the defect's own atoms, and bonds to Al23. With the passivant: In HSE06's charge −1 and −2 every held start rebonded, so that the defect left the site at which it was made, or spread into the glass. A level to a charge that stayed includes that rearrangement, which needn't be undone when the carrier returns. With the passivant: In HSE06's charge +2, +1 and 0 one of the stack's own H atoms has left its bond (N6–H164), which makes another defect. Its energy and levels include that reaction. ", "HSE06": 0.05, "HISS": -0.22, "r²SCAN": 0.12}, {"member": "a dangling bond on N, backed by two Si and one Al, at H154, 1.1 Å into the amorphous Si₃N₄ from interface 1, the metal face, (0001), of Al₀.₂₅Ga₀.₇₅N under Si₃N₄", "note": "At mid-gap HSE06 has the charge −1 when bare, and 0 with the passivant. The stack was built round an H atom at this site, so a larger passivant may have less room than one that was there as the insulator grew. In HSE06 the passivant isn't only a cap, as it also bonds to other atoms: in charge 0, Al144. Such a charge's energies aren't those of one bond. In HSE06's charge +4 the passivant has left the defect's own atoms, and bonds to Al144 and N272. In HSE06's charge +3 the passivant has left the defect's own atoms, and bonds to Al144 and N272. In HSE06's charge −1 the passivant has left the defect's own atoms, and bonds to Si203 and Si229. In HSE06's charge −2 the passivant has left the defect's own atoms, and bonds to Si203 and Si229. With the passivant: In HSE06's charge +4, +3, −1 and −2 every held start rebonded, so that the defect left the site at which it was made, or spread into the glass. A level to a charge that stayed includes that rearrangement, which needn't be undone when the carrier returns. With the passivant: In charge +2 the atoms ended in different forms in HSE06 and r²SCAN, so part of their difference is one of structure. With the passivant: In HSE06's charge +4 and +3 the defect's rebonding has left Si205 short of a bond, about 4 Å away and 5.6 Å into the amorphous Si₃N₄ from interface 1, the metal face, (0001), of Al₀.₂₅Ga₀.₇₅N under Si₃N₄. A carrier on such an atom counts as staying at the defect, but the place given doesn't follow it there. With the passivant: In HSE06's charge +4 and +2 one of the stack's own H atoms has left its bond (Ga137–H160), which makes another defect. Its energy and levels include that reaction. ", "HSE06": 1.45, "HISS": 1.43, "r²SCAN": 1.45}, {"member": "a dangling bond on Si, backed by three N, at H166, 5.1 Å into the amorphous Si₃N₄ from interface 2, the N face, (000-1), of Al₀.₂₅Ga₀.₇₅N under Si₃N₄", "note": "The stack was built round an H atom at this site, so a larger passivant may have less room than one that was there as the insulator grew.", "HSE06": -2.29, "HISS": -2.55, "r²SCAN": -2.43}, {"member": "a dangling bond on Si, backed by three N, at H168, 1.0 Å into the amorphous Si₃N₄ from interface 2, the N face, (000-1), of Al₀.₂₅Ga₀.₇₅N under Si₃N₄", "note": "At mid-gap HSE06 has the charge +1 when bare, and 0 with the passivant. The stack was built round an H atom at this site, so a larger passivant may have less room than one that was there as the insulator grew.", "HSE06": -1.05, "HISS": -1.41, "r²SCAN": -1.45}], "agreement": {"margin": 0.05, "all methods": {"on_each_member's_sign": {"agree": 7, "disagree": 1}, "on_each_pair's_order": {"agree": 27, "disagree": 1}}, "HISS against HSE06": {"on_each_member's_sign": {"agree": 7, "disagree": 0, "too_close_to_tell": 1}, "on_each_pair's_order": {"agree": 27, "disagree": 1}, "mean_difference": -0.182, "mean_absolute_difference_as_percent_of_the_mean_size": 17.7, "mean_absolute_difference_in_changes_between_members_as_percent_of_their_mean_size": 10.6}, "r²SCAN against HSE06": {"on_each_member's_sign": {"agree": 7, "disagree": 0, "too_close_to_tell": 1}, "on_each_pair's_order": {"agree": 28, "disagree": 0}, "mean_difference": -0.17, "mean_absolute_difference_as_percent_of_the_mean_size": 17.9, "mean_absolute_difference_in_changes_between_members_as_percent_of_their_mean_size": 15.9}}}, {"quantity": "the level 0/−1 with the passivant, in eV over the valence edge of Al₀.₂₅Ga₀.₇₅N", "methods_and_checks": ["Plane-wave PAW DFT, with waves that fade out about a cutoff of 510 eV and end at 561, the one k-point (¼, ¼, ¼) and 0.01 eV of Gaussian smearing. The meta-GGA r²SCAN and the screened hybrid HSE06 each relaxed all the atoms, at a fixed lattice. The learned potential PET-MAD proposed the forms. Each defect is in its lowest held charge, and a group such as OH is whole unless a note says otherwise. A layer's band edges are calculated apart, in the same functional on a k-mesh, and lined up by the potential at its inner atoms. They are the bulk material's, and lack a thin layer's confinement, though a monolayer's are those of the lone sheet. A crystal's have r²SCAN's shift from spin–orbit coupling, which nothing else has, and a glass's lie in the tails of its bands. Against 10 measured activation energies of H₂'s reaction with dangling bonds and of the H's loss, with zero-point terms, HSE06 was 0.35 eV off on average (16% of their size). That missed our marks, but beat predicting no change between like cases. The others' mean misses were: HISS 0.36 eV (17%), r²SCAN 0.39 eV (18%). At the Si and Ge of a channel, its barriers counted from H₂ in the gas were on average 0.33 eV too low (21%), and its energies to free an H atom 0.48 eV too high (18%). Some of the measured barriers count from H₂ dissolved in the oxide, which could move that first error by 0.1 eV (6%) either way. Those are all in Si, SiGe, SiC or SiO₂, and no other material's, passivant's or step's energy was checked. r²SCAN's anharmonic X–H stretches were on average 2.6% from 12 measured ones, some of them on free surfaces. That failed our check, as it did no better between like cases than predicting no change. Against 10 measured levels of dangling bonds at Si and SiC under SiO₂, HSE06 was 0.58 eV off on average (28% of the gap). That failed our check, as it did no better between like cases than predicting no change. On Si its +1/0 levels were on average 0.31 eV too low (28%), and its 0/−1 levels 0.13 eV too high (12%). On SiC those of a C adatom over a second-layer C, which may not be the measured centre, were 2.01 eV too high (62%). On the hollow site, which was tried afterwards, its +1/0 level was 0.43 eV too low (13%), and its 0/−1 level 0.92 eV too high (28%). Against 46 measured levels of main-group defects in bulk crystals, placed in the middle of such stacks' channels, HSE06 gave a value for 43, and was 0.13 eV off on average (7% of the gap). That missed our marks, but beat predicting no change between like cases. Against 24 measured levels of transition metals placed likewise, HSE06 was 0.18 eV off on average (13% of the gap). That passed our check. Against 9 measured levels in insulators, which are less surely assigned, HSE06 gave a value for 7, and was 0.54 eV off on average (8% of the insulator's calculated gap), mostly too low. That missed our marks, but beat predicting no change between like cases. Against 36 measured valence offsets at insulators, HSE06 was 0.73 eV off on average (36% of their size), mostly too low. That missed our marks, but beat predicting no change between like cases. HSE06's isotropic hyperfine couplings were a median of 22% from 9 measured ones. That missed our marks, but beat predicting no change between like cases. For Si₃N₄ on the polar faces of Al₀.₂₅Ga₀.₇₅N, the HSE06 barrier for holes from Al₀.₂₅Ga₀.₇₅N into amorphous Si₃N₄, at its (0001) face, is 0.83 eV (19% of the latter layer's calculated gap) under one laboratory's measurement. For Si₃N₄ on the polar faces of Al₀.₂₅Ga₀.₇₅N, the HSE06 barrier for electrons from Al₀.₂₅Ga₀.₇₅N into amorphous Si₃N₄, at its (0001) face, is 0.70 eV (94%) over one laboratory's measurement. At the nitride's K centre (a dangling bond on Si with three N behind it), HSE06 had the neutral's spin on that Si, as measured, at 6 of 6 sites, and the measured negative U at 2 of 6 sites (with no value at 1). The mean of its two levels was 1.22 eV too low (27% of the gap). This is no independent check. "], "members": [{"member": "a dangling bond on N, backed by three Ga, at H174, 1.0 Å into the Al₀.₂₅Ga₀.₇₅N from interface 2, the N face, (000-1), of Al₀.₂₅Ga₀.₇₅N under Si₃N₄", "note": "In HSE06 these two charges are never the lowest together. The stack was built round an H atom at this site, so a larger passivant may have less room than one that was there as the insulator grew. In HSE06 the passivant isn't only a cap, as it also bonds to other atoms: in charge +2, N173; in charge +1 and 0, Si230. Such a charge's energies aren't those of one bond. In HSE06's charge −1 the passivant has left the defect's own atoms, and bonds to Si230. In HSE06's charge −2 the passivant has left the defect's own atoms, and bonds to Si230. With the passivant: In HSE06's charge −1 and −2 every held start rebonded, so that the defect left the site at which it was made, or spread into the glass. A level to a charge that stayed includes that rearrangement, which needn't be undone when the carrier returns.", "HSE06": 2.32, "HISS": 2.72, "TASK": 1.66, "r²SCAN": 1.57}, {"member": "a dangling bond on N, backed by two Al and one Ga, at H162, 1.0 Å into the Al₀.₂₅Ga₀.₇₅N from interface 2, the N face, (000-1), of Al₀.₂₅Ga₀.₇₅N under Si₃N₄", "note": "In HSE06 these two charges are never the lowest together. The stack was built round an H atom at this site, so a larger passivant may have less room than one that was there as the insulator grew. In HSE06's charge −1 the passivant has left the defect's own atoms, and bonds to Al22. In HSE06's charge −2 the passivant has left the defect's own atoms, and bonds to Si216. With the passivant: In HSE06's charge −1 and −2 every held start rebonded, so that the defect left the site at which it was made, or spread into the glass. A level to a charge that stayed includes that rearrangement, which needn't be undone when the carrier returns.", "HSE06": 2.9, "HISS": 3.25, "TASK": 2.29, "r²SCAN": 2.17}, {"member": "a dangling bond on N, backed by two Ga and one Al, at H163, 1.1 Å into the Al₀.₂₅Ga₀.₇₅N from interface 2, the N face, (000-1), of Al₀.₂₅Ga₀.₇₅N under Si₃N₄", "note": "In HSE06 these two charges are never the lowest together. The stack was built round an H atom at this site, so a larger passivant may have less room than one that was there as the insulator grew. In HSE06's charge −1 the passivant has left the defect's own atoms, and bonds to Al23. In HSE06's charge −2 the passivant has left the defect's own atoms, and bonds to Al23. With the passivant: In HSE06's charge −1 and −2 every held start rebonded, so that the defect left the site at which it was made, or spread into the glass. A level to a charge that stayed includes that rearrangement, which needn't be undone when the carrier returns. With the passivant: In HSE06's charge +2, +1 and 0 one of the stack's own H atoms has left its bond (N6–H164), which makes another defect. Its energy and levels include that reaction. ", "HSE06": 2.87, "HISS": 3.46, "TASK": 2.08, "r²SCAN": 2.05}, {"member": "a dangling bond on N, backed by two Si and one Al, at H154, 1.1 Å into the amorphous Si₃N₄ from interface 1, the metal face, (0001), of Al₀.₂₅Ga₀.₇₅N under Si₃N₄", "note": "In HSE06 these two charges are never the lowest together. The stack was built round an H atom at this site, so a larger passivant may have less room than one that was there as the insulator grew. In HSE06 the passivant isn't only a cap, as it also bonds to other atoms: in charge 0, Al144. Such a charge's energies aren't those of one bond. In HSE06's charge +4 the passivant has left the defect's own atoms, and bonds to Al144 and N272. In HSE06's charge +3 the passivant has left the defect's own atoms, and bonds to Al144 and N272. In HSE06's charge −1 the passivant has left the defect's own atoms, and bonds to Si203 and Si229. In HSE06's charge −2 the passivant has left the defect's own atoms, and bonds to Si203 and Si229. With the passivant: In HSE06's charge +4, +3, −1 and −2 every held start rebonded, so that the defect left the site at which it was made, or spread into the glass. A level to a charge that stayed includes that rearrangement, which needn't be undone when the carrier returns. With the passivant: In charge +2 the atoms ended in different forms in HSE06 and r²SCAN, so part of their difference is one of structure. With the passivant: In HSE06's charge +4 and +3 the defect's rebonding has left Si205 short of a bond, about 4 Å away and 5.6 Å into the amorphous Si₃N₄ from interface 1, the metal face, (0001), of Al₀.₂₅Ga₀.₇₅N under Si₃N₄. A carrier on such an atom counts as staying at the defect, but the place given doesn't follow it there. With the passivant: In HSE06's charge +4 and +2 one of the stack's own H atoms has left its bond (Ga137–H160), which makes another defect. Its energy and levels include that reaction. ", "HSE06": 3.35, "HISS": 3.85, "TASK": 2.71, "r²SCAN": 2.68}], "agreement": {"margin": 0.05, "HISS against HSE06": {"on_each_member's_sign": {"agree": 4, "disagree": 0}, "on_each_pair's_order": {"agree": 5, "disagree": 0, "too_close_to_tell": 1}, "mean_difference": 0.46, "mean_absolute_difference_as_percent_of_the_mean_size": 16.1, "mean_absolute_difference_in_changes_between_members_as_percent_of_their_mean_size": 26.3}, "TASK against HSE06": {"on_each_member's_sign": {"agree": 4, "disagree": 0}, "on_each_pair's_order": {"agree": 5, "disagree": 0, "too_close_to_tell": 1}, "mean_difference": -0.675, "mean_absolute_difference_as_percent_of_the_mean_size": 23.6, "mean_absolute_difference_in_changes_between_members_as_percent_of_their_mean_size": 17.9}, "r²SCAN against HSE06": {"on_each_member's_sign": {"agree": 4, "disagree": 0}, "on_each_pair's_order": {"agree": 5, "disagree": 0, "too_close_to_tell": 1}, "mean_difference": -0.742, "mean_absolute_difference_as_percent_of_the_mean_size": 26.0, "mean_absolute_difference_in_changes_between_members_as_percent_of_their_mean_size": 15.1}}}, {"quantity": "the level 0/−2 with the passivant, in eV over the valence edge of Al₀.₂₅Ga₀.₇₅N", "methods_and_checks": ["Plane-wave PAW DFT, with waves that fade out about a cutoff of 510 eV and end at 561, the one k-point (¼, ¼, ¼) and 0.01 eV of Gaussian smearing. The meta-GGA r²SCAN and the screened hybrid HSE06 each relaxed all the atoms, at a fixed lattice. The learned potential PET-MAD proposed the forms. Each defect is in its lowest held charge, and a group such as OH is whole unless a note says otherwise. A layer's band edges are calculated apart, in the same functional on a k-mesh, and lined up by the potential at its inner atoms. They are the bulk material's, and lack a thin layer's confinement, though a monolayer's are those of the lone sheet. A crystal's have r²SCAN's shift from spin–orbit coupling, which nothing else has, and a glass's lie in the tails of its bands. Against 10 measured activation energies of H₂'s reaction with dangling bonds and of the H's loss, with zero-point terms, HSE06 was 0.35 eV off on average (16% of their size). That missed our marks, but beat predicting no change between like cases. The others' mean misses were: HISS 0.36 eV (17%), r²SCAN 0.39 eV (18%). At the Si and Ge of a channel, its barriers counted from H₂ in the gas were on average 0.33 eV too low (21%), and its energies to free an H atom 0.48 eV too high (18%). Some of the measured barriers count from H₂ dissolved in the oxide, which could move that first error by 0.1 eV (6%) either way. Those are all in Si, SiGe, SiC or SiO₂, and no other material's, passivant's or step's energy was checked. r²SCAN's anharmonic X–H stretches were on average 2.6% from 12 measured ones, some of them on free surfaces. That failed our check, as it did no better between like cases than predicting no change. Against 10 measured levels of dangling bonds at Si and SiC under SiO₂, HSE06 was 0.58 eV off on average (28% of the gap). That failed our check, as it did no better between like cases than predicting no change. On Si its +1/0 levels were on average 0.31 eV too low (28%), and its 0/−1 levels 0.13 eV too high (12%). On SiC those of a C adatom over a second-layer C, which may not be the measured centre, were 2.01 eV too high (62%). On the hollow site, which was tried afterwards, its +1/0 level was 0.43 eV too low (13%), and its 0/−1 level 0.92 eV too high (28%). Against 46 measured levels of main-group defects in bulk crystals, placed in the middle of such stacks' channels, HSE06 gave a value for 43, and was 0.13 eV off on average (7% of the gap). That missed our marks, but beat predicting no change between like cases. Against 24 measured levels of transition metals placed likewise, HSE06 was 0.18 eV off on average (13% of the gap). That passed our check. Against 9 measured levels in insulators, which are less surely assigned, HSE06 gave a value for 7, and was 0.54 eV off on average (8% of the insulator's calculated gap), mostly too low. That missed our marks, but beat predicting no change between like cases. Against 36 measured valence offsets at insulators, HSE06 was 0.73 eV off on average (36% of their size), mostly too low. That missed our marks, but beat predicting no change between like cases. HSE06's isotropic hyperfine couplings were a median of 22% from 9 measured ones. That missed our marks, but beat predicting no change between like cases. For Si₃N₄ on the polar faces of Al₀.₂₅Ga₀.₇₅N, the HSE06 barrier for holes from Al₀.₂₅Ga₀.₇₅N into amorphous Si₃N₄, at its (0001) face, is 0.83 eV (19% of the latter layer's calculated gap) under one laboratory's measurement. For Si₃N₄ on the polar faces of Al₀.₂₅Ga₀.₇₅N, the HSE06 barrier for electrons from Al₀.₂₅Ga₀.₇₅N into amorphous Si₃N₄, at its (0001) face, is 0.70 eV (94%) over one laboratory's measurement. At the nitride's K centre (a dangling bond on Si with three N behind it), HSE06 had the neutral's spin on that Si, as measured, at 6 of 6 sites, and the measured negative U at 2 of 6 sites (with no value at 1). The mean of its two levels was 1.22 eV too low (27% of the gap). This is no independent check. "], "members": [{"member": "a dangling bond on N, backed by three Ga, at H174, 1.0 Å into the Al₀.₂₅Ga₀.₇₅N from interface 2, the N face, (000-1), of Al₀.₂₅Ga₀.₇₅N under Si₃N₄", "note": "The stack was built round an H atom at this site, so a larger passivant may have less room than one that was there as the insulator grew. In HSE06 the passivant isn't only a cap, as it also bonds to other atoms: in charge +2, N173; in charge +1 and 0, Si230. Such a charge's energies aren't those of one bond. In HSE06's charge −1 the passivant has left the defect's own atoms, and bonds to Si230. In HSE06's charge −2 the passivant has left the defect's own atoms, and bonds to Si230. With the passivant: In HSE06's charge −1 and −2 every held start rebonded, so that the defect left the site at which it was made, or spread into the glass. A level to a charge that stayed includes that rearrangement, which needn't be undone when the carrier returns.", "HSE06": 2.02, "HISS": 2.42, "TASK": 1.4, "r²SCAN": 1.39}, {"member": "a dangling bond on N, backed by two Al and one Ga, at H162, 1.0 Å into the Al₀.₂₅Ga₀.₇₅N from interface 2, the N face, (000-1), of Al₀.₂₅Ga₀.₇₅N under Si₃N₄", "note": "The stack was built round an H atom at this site, so a larger passivant may have less room than one that was there as the insulator grew. In HSE06's charge −1 the passivant has left the defect's own atoms, and bonds to Al22. In HSE06's charge −2 the passivant has left the defect's own atoms, and bonds to Si216. With the passivant: In HSE06's charge −1 and −2 every held start rebonded, so that the defect left the site at which it was made, or spread into the glass. A level to a charge that stayed includes that rearrangement, which needn't be undone when the carrier returns.", "HSE06": 2.52, "HISS": 2.92, "TASK": 2.06, "r²SCAN": 1.95}, {"member": "a dangling bond on N, backed by two Ga and one Al, at H163, 1.1 Å into the Al₀.₂₅Ga₀.₇₅N from interface 2, the N face, (000-1), of Al₀.₂₅Ga₀.₇₅N under Si₃N₄", "note": "The stack was built round an H atom at this site, so a larger passivant may have less room than one that was there as the insulator grew. In HSE06's charge −1 the passivant has left the defect's own atoms, and bonds to Al23. In HSE06's charge −2 the passivant has left the defect's own atoms, and bonds to Al23. With the passivant: In HSE06's charge −1 and −2 every held start rebonded, so that the defect left the site at which it was made, or spread into the glass. A level to a charge that stayed includes that rearrangement, which needn't be undone when the carrier returns. With the passivant: In HSE06's charge +2, +1 and 0 one of the stack's own H atoms has left its bond (N6–H164), which makes another defect. Its energy and levels include that reaction. ", "HSE06": 2.64, "HISS": 3.12, "TASK": 2.01, "r²SCAN": 2.0}, {"member": "a dangling bond on N, backed by two Si and one Al, at H154, 1.1 Å into the amorphous Si₃N₄ from interface 1, the metal face, (0001), of Al₀.₂₅Ga₀.₇₅N under Si₃N₄", "note": "The stack was built round an H atom at this site, so a larger passivant may have less room than one that was there as the insulator grew. In HSE06 the passivant isn't only a cap, as it also bonds to other atoms: in charge 0, Al144. Such a charge's energies aren't those of one bond. In HSE06's charge +4 the passivant has left the defect's own atoms, and bonds to Al144 and N272. In HSE06's charge +3 the passivant has left the defect's own atoms, and bonds to Al144 and N272. In HSE06's charge −1 the passivant has left the defect's own atoms, and bonds to Si203 and Si229. In HSE06's charge −2 the passivant has left the defect's own atoms, and bonds to Si203 and Si229. With the passivant: In HSE06's charge +4, +3, −1 and −2 every held start rebonded, so that the defect left the site at which it was made, or spread into the glass. A level to a charge that stayed includes that rearrangement, which needn't be undone when the carrier returns. With the passivant: In charge +2 the atoms ended in different forms in HSE06 and r²SCAN, so part of their difference is one of structure. With the passivant: In HSE06's charge +4 and +3 the defect's rebonding has left Si205 short of a bond, about 4 Å away and 5.6 Å into the amorphous Si₃N₄ from interface 1, the metal face, (0001), of Al₀.₂₅Ga₀.₇₅N under Si₃N₄. A carrier on such an atom counts as staying at the defect, but the place given doesn't follow it there. With the passivant: In HSE06's charge +4 and +2 one of the stack's own H atoms has left its bond (Ga137–H160), which makes another defect. Its energy and levels include that reaction. ", "HSE06": 3.12, "HISS": 3.61, "TASK": 2.59, "r²SCAN": 2.56}], "agreement": {"margin": 0.05, "HISS against HSE06": {"on_each_member's_sign": {"agree": 4, "disagree": 0}, "on_each_pair's_order": {"agree": 6, "disagree": 0}, "mean_difference": 0.442, "mean_absolute_difference_as_percent_of_the_mean_size": 17.2, "mean_absolute_difference_in_changes_between_members_as_percent_of_their_mean_size": 10.2}, "TASK against HSE06": {"on_each_member's_sign": {"agree": 4, "disagree": 0}, "on_each_pair's_order": {"agree": 5, "disagree": 0, "too_close_to_tell": 1}, "mean_difference": -0.56, "mean_absolute_difference_as_percent_of_the_mean_size": 21.7, "mean_absolute_difference_in_changes_between_members_as_percent_of_their_mean_size": 17.5}, "r²SCAN against HSE06": {"on_each_member's_sign": {"agree": 4, "disagree": 0}, "on_each_pair's_order": {"agree": 5, "disagree": 0, "too_close_to_tell": 1}, "mean_difference": -0.6, "mean_absolute_difference_as_percent_of_the_mean_size": 23.3, "mean_absolute_difference_in_changes_between_members_as_percent_of_their_mean_size": 8.8}}}, {"quantity": "the level −1/−2 with the passivant, in eV over the valence edge of Al₀.₂₅Ga₀.₇₅N", "methods_and_checks": ["Plane-wave PAW DFT, with waves that fade out about a cutoff of 510 eV and end at 561, the one k-point (¼, ¼, ¼) and 0.01 eV of Gaussian smearing. The meta-GGA r²SCAN and the screened hybrid HSE06 each relaxed all the atoms, at a fixed lattice. The learned potential PET-MAD proposed the forms. Each defect is in its lowest held charge, and a group such as OH is whole unless a note says otherwise. A layer's band edges are calculated apart, in the same functional on a k-mesh, and lined up by the potential at its inner atoms. They are the bulk material's, and lack a thin layer's confinement, though a monolayer's are those of the lone sheet. A crystal's have r²SCAN's shift from spin–orbit coupling, which nothing else has, and a glass's lie in the tails of its bands. Against 10 measured activation energies of H₂'s reaction with dangling bonds and of the H's loss, with zero-point terms, HSE06 was 0.35 eV off on average (16% of their size). That missed our marks, but beat predicting no change between like cases. The others' mean misses were: HISS 0.36 eV (17%), r²SCAN 0.39 eV (18%). At the Si and Ge of a channel, its barriers counted from H₂ in the gas were on average 0.33 eV too low (21%), and its energies to free an H atom 0.48 eV too high (18%). Some of the measured barriers count from H₂ dissolved in the oxide, which could move that first error by 0.1 eV (6%) either way. Those are all in Si, SiGe, SiC or SiO₂, and no other material's, passivant's or step's energy was checked. r²SCAN's anharmonic X–H stretches were on average 2.6% from 12 measured ones, some of them on free surfaces. That failed our check, as it did no better between like cases than predicting no change. Against 10 measured levels of dangling bonds at Si and SiC under SiO₂, HSE06 was 0.58 eV off on average (28% of the gap). That failed our check, as it did no better between like cases than predicting no change. On Si its +1/0 levels were on average 0.31 eV too low (28%), and its 0/−1 levels 0.13 eV too high (12%). On SiC those of a C adatom over a second-layer C, which may not be the measured centre, were 2.01 eV too high (62%). On the hollow site, which was tried afterwards, its +1/0 level was 0.43 eV too low (13%), and its 0/−1 level 0.92 eV too high (28%). Against 46 measured levels of main-group defects in bulk crystals, placed in the middle of such stacks' channels, HSE06 gave a value for 43, and was 0.13 eV off on average (7% of the gap). That missed our marks, but beat predicting no change between like cases. Against 24 measured levels of transition metals placed likewise, HSE06 was 0.18 eV off on average (13% of the gap). That passed our check. Against 9 measured levels in insulators, which are less surely assigned, HSE06 gave a value for 7, and was 0.54 eV off on average (8% of the insulator's calculated gap), mostly too low. That missed our marks, but beat predicting no change between like cases. Against 36 measured valence offsets at insulators, HSE06 was 0.73 eV off on average (36% of their size), mostly too low. That missed our marks, but beat predicting no change between like cases. HSE06's isotropic hyperfine couplings were a median of 22% from 9 measured ones. That missed our marks, but beat predicting no change between like cases. For Si₃N₄ on the polar faces of Al₀.₂₅Ga₀.₇₅N, the HSE06 barrier for holes from Al₀.₂₅Ga₀.₇₅N into amorphous Si₃N₄, at its (0001) face, is 0.83 eV (19% of the latter layer's calculated gap) under one laboratory's measurement. For Si₃N₄ on the polar faces of Al₀.₂₅Ga₀.₇₅N, the HSE06 barrier for electrons from Al₀.₂₅Ga₀.₇₅N into amorphous Si₃N₄, at its (0001) face, is 0.70 eV (94%) over one laboratory's measurement. At the nitride's K centre (a dangling bond on Si with three N behind it), HSE06 had the neutral's spin on that Si, as measured, at 6 of 6 sites, and the measured negative U at 2 of 6 sites (with no value at 1). The mean of its two levels was 1.22 eV too low (27% of the gap). This is no independent check. "], "members": [{"member": "a dangling bond on N, backed by three Ga, at H174, 1.0 Å into the Al₀.₂₅Ga₀.₇₅N from interface 2, the N face, (000-1), of Al₀.₂₅Ga₀.₇₅N under Si₃N₄", "note": "In HSE06 these two charges are never the lowest together. The stack was built round an H atom at this site, so a larger passivant may have less room than one that was there as the insulator grew. In HSE06 the passivant isn't only a cap, as it also bonds to other atoms: in charge +2, N173; in charge +1 and 0, Si230. Such a charge's energies aren't those of one bond. In HSE06's charge −1 the passivant has left the defect's own atoms, and bonds to Si230. In HSE06's charge −2 the passivant has left the defect's own atoms, and bonds to Si230. With the passivant: In HSE06's charge −1 and −2 every held start rebonded, so that the defect left the site at which it was made, or spread into the glass. A level to a charge that stayed includes that rearrangement, which needn't be undone when the carrier returns.", "HSE06": 1.73, "HISS": 2.12, "TASK": 1.14, "r²SCAN": 1.2}, {"member": "a dangling bond on N, backed by two Al and one Ga, at H162, 1.0 Å into the Al₀.₂₅Ga₀.₇₅N from interface 2, the N face, (000-1), of Al₀.₂₅Ga₀.₇₅N under Si₃N₄", "note": "In HSE06 these two charges are never the lowest together. The stack was built round an H atom at this site, so a larger passivant may have less room than one that was there as the insulator grew. In HSE06's charge −1 the passivant has left the defect's own atoms, and bonds to Al22. In HSE06's charge −2 the passivant has left the defect's own atoms, and bonds to Si216. With the passivant: In HSE06's charge −1 and −2 every held start rebonded, so that the defect left the site at which it was made, or spread into the glass. A level to a charge that stayed includes that rearrangement, which needn't be undone when the carrier returns.", "HSE06": 2.15, "HISS": 2.59, "TASK": 1.83, "r²SCAN": 1.74}, {"member": "a dangling bond on N, backed by two Ga and one Al, at H163, 1.1 Å into the Al₀.₂₅Ga₀.₇₅N from interface 2, the N face, (000-1), of Al₀.₂₅Ga₀.₇₅N under Si₃N₄", "note": "In HSE06 these two charges are never the lowest together. The stack was built round an H atom at this site, so a larger passivant may have less room than one that was there as the insulator grew. In HSE06's charge −1 the passivant has left the defect's own atoms, and bonds to Al23. In HSE06's charge −2 the passivant has left the defect's own atoms, and bonds to Al23. With the passivant: In HSE06's charge −1 and −2 every held start rebonded, so that the defect left the site at which it was made, or spread into the glass. A level to a charge that stayed includes that rearrangement, which needn't be undone when the carrier returns. With the passivant: In HSE06's charge +2, +1 and 0 one of the stack's own H atoms has left its bond (N6–H164), which makes another defect. Its energy and levels include that reaction. ", "HSE06": 2.42, "HISS": 2.79, "TASK": 1.93, "r²SCAN": 1.95}, {"member": "a dangling bond on N, backed by two Si and one Al, at H154, 1.1 Å into the amorphous Si₃N₄ from interface 1, the metal face, (0001), of Al₀.₂₅Ga₀.₇₅N under Si₃N₄", "note": "In HSE06 these two charges are never the lowest together. The stack was built round an H atom at this site, so a larger passivant may have less room than one that was there as the insulator grew. In HSE06 the passivant isn't only a cap, as it also bonds to other atoms: in charge 0, Al144. Such a charge's energies aren't those of one bond. In HSE06's charge +4 the passivant has left the defect's own atoms, and bonds to Al144 and N272. In HSE06's charge +3 the passivant has left the defect's own atoms, and bonds to Al144 and N272. In HSE06's charge −1 the passivant has left the defect's own atoms, and bonds to Si203 and Si229. In HSE06's charge −2 the passivant has left the defect's own atoms, and bonds to Si203 and Si229. With the passivant: In HSE06's charge +4, +3, −1 and −2 every held start rebonded, so that the defect left the site at which it was made, or spread into the glass. A level to a charge that stayed includes that rearrangement, which needn't be undone when the carrier returns. With the passivant: In charge +2 the atoms ended in different forms in HSE06 and r²SCAN, so part of their difference is one of structure. With the passivant: In HSE06's charge +4 and +3 the defect's rebonding has left Si205 short of a bond, about 4 Å away and 5.6 Å into the amorphous Si₃N₄ from interface 1, the metal face, (0001), of Al₀.₂₅Ga₀.₇₅N under Si₃N₄. A carrier on such an atom counts as staying at the defect, but the place given doesn't follow it there. With the passivant: In HSE06's charge +4 and +2 one of the stack's own H atoms has left its bond (Ga137–H160), which makes another defect. Its energy and levels include that reaction. ", "HSE06": 2.88, "HISS": 3.36, "TASK": 2.47, "r²SCAN": 2.44}], "agreement": {"margin": 0.05, "HISS against HSE06": {"on_each_member's_sign": {"agree": 4, "disagree": 0}, "on_each_pair's_order": {"agree": 6, "disagree": 0}, "mean_difference": 0.42, "mean_absolute_difference_as_percent_of_the_mean_size": 18.3, "mean_absolute_difference_in_changes_between_members_as_percent_of_their_mean_size": 10.2}, "TASK against HSE06": {"on_each_member's_sign": {"agree": 4, "disagree": 0}, "on_each_pair's_order": {"agree": 6, "disagree": 0}, "mean_difference": -0.452, "mean_absolute_difference_as_percent_of_the_mean_size": 19.7, "mean_absolute_difference_in_changes_between_members_as_percent_of_their_mean_size": 23.9}, "r²SCAN against HSE06": {"on_each_member's_sign": {"agree": 4, "disagree": 0}, "on_each_pair's_order": {"agree": 6, "disagree": 0}, "mean_difference": -0.462, "mean_absolute_difference_as_percent_of_the_mean_size": 20.2, "mean_absolute_difference_in_changes_between_members_as_percent_of_their_mean_size": 10.5}}}]}